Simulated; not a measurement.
{"formula": "Cs3TiF7", "space_group": "P4/mbm", "property": "electric field gradients and quadrupole couplings", "method": {"name": "r²SCAN", "program": "dft", "known_error": "In our tests on 74 crystals, 83 quadrupole couplings of various elements lay typically 10% from the measured ones, and within 25% four times in five, though small ones can be far off."}, "notes": ["The gradients are for atoms at rest. Vzz is the tensor's principal value of largest size. A coupling is the size of eQVzz/h, for the isotope's tabulated quadrupole moment Q (Stone, IAEA, INDC(NDS)-0833, 2021). A site's number counts its element's sites in the structure's order.", "The remaining notes are on the crystal's structure and ground state.", "The gap of a halide in r²SCAN is typically 25 to 35% too narrow, by our tests."], "structure": {"cell": {"a": 8.41, "c": 6.311}, "sites": [["Cs", "2a", 0, 0, 0], ["Cs", "4h", 0.191, 0.691, 0.5], ["Ti", "2d", 0, 0.5, 0], ["F", "2b", 0, 0, 0.5], ["F", "4g", 0.1573, 0.6573, 0], ["F", "8k", 0.3898, 0.8898, 0.2123]], "relaxed_in": "r²SCAN", "starting_structure": "a measured one from the Crystallography Open Database"}, "values": {"sites": {"Cs1": {"Vzz_1e21_V_per_m2": -2.6, "asymmetry": 0.0, "isotope": "133Cs", "quadrupole_coupling_size_MHz": 0.215, "highest_NQR_line_MHz": 0.046}, "Cs2": {"Vzz_1e21_V_per_m2": -1.98, "asymmetry": 0.3, "isotope": "133Cs", "quadrupole_coupling_size_MHz": 0.164, "highest_NQR_line_MHz": 0.035}, "Ti": {"Vzz_1e21_V_per_m2": 0.6, "asymmetry": 0.23, "Vzz_axis": "at right angles to c", "isotope": "49Ti", "quadrupole_coupling_size_MHz": 3.59, "highest_NQR_line_MHz": 0.765}, "F1": {"Vzz_1e21_V_per_m2": 0.55, "asymmetry": 0.0}, "F2": {"Vzz_1e21_V_per_m2": 3.64, "asymmetry": 0.06}, "F3": {"Vzz_1e21_V_per_m2": 4.24, "asymmetry": 0.16}}}, "ground_state": {"method": "r²SCAN", "program": "dft", "energy_above_hull_meV_per_atom": 0, "magnetic_order": "none"}, "run_times": {"this_property": ["r²SCAN single point with electric field gradients (22 atoms, 96 k-points): 20 s on 4 vCPUs (AMD EPYC)."]}}